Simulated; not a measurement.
{"formula": "Zn2SnO4", "space_group": "P4_122", "property": "point defect", "of": {"defect": "Sn on Zn's site", "site": ["Zn", "4a", 0, 0.2249, 0]}, "method": {"name": "DD-RSH-CAM supercell at one k-point, with the atoms relaxed from where r²SCAN left them after a search in PBEsol, and corrected for its size, with r²SCAN's changes of energy in a larger supercell of 280 atoms", "program": "VASP 6.6.1, with our DFT code for the band gap and the permittivities, and pydefect 0.10.1 for the correction", "known_error": "This sort of defect wasn't checked systematically, but donors' levels deeper than 0.1 eV were 0.4 eV from measured ones on average, and anion vacancies' 0.2 eV; those tests had no larger supercell and no relaxation in the hybrid."}, "notes": ["Only the nearest neighbours are listed, so longer bonds may be left out. An element's sites are numbered in the order in which the structure lists them.", "The remaining notes are on the crystal's structure and ground state.", "The gap of an oxide of Zn, Cd, In or tetravalent Sn in r²SCAN is often half the real one."], "caution": "Some of these results are doubtful; see the notes after them.", "values": {"host_band_gap_eV": 4.81, "stable_charges": [2, 1, 0], "further_charges_may_be_stable": true, "transition_levels": [{"charges": "+2/+1", "above_valence_band_eV": 4.7, "below_conduction_band_eV": 0.11, "kind": "shallow donor"}, {"charges": "+1/0", "above_valence_band_eV": 4.78, "below_conduction_band_eV": 0.03, "kind": "shallow donor"}]}, "structure": {"cell": {"a": 6.133, "c": 8.615}, "sites": [["Zn", "4a", 0, 0.2249, 0], ["Zn", "4c", 0.2538, 0.2538, 0.375], ["Sn", "4b", 0.5, 0.234, 0], ["O", "8d", 0.0102, 0.2554, 0.7561], ["O", "8d", 0.2574, 0.4776, 0.9901]], "relaxed_in": "r²SCAN", "starting_structure": "a calculated one from the Alexandria database"}, "ground_state": {"method": "r²SCAN", "program": "our DFT code", "energy_above_hull_meV_per_atom": 8, "magnetic_order": "none"}, "notes_on_the_results": {"notes": ["Charges from +2 to 0 were calculated, in a supercell of 112 atoms whose images lie 12.2 Å apart. There, at one mean-value k-point, away from Γ, VASP relaxed 19 defect structures with PBEsol, and then, with r²SCAN, the best at each charge that the defect held. A relaxation stops, often at its first step in the second functional, once it is predicted to gain under 4 meV more in the first or 8 meV in the second, and that gain is counted. One that runs out of steps may have up to 50 meV left. The size correction (after Kumagai and Oba) uses a static permittivity of 11.0. Each of two sites of Zn had its own search through the charges. The numbers here are for the site Zn1, on which the defect costs least in r²SCAN, to within 0.05 eV, at a charge of +2.", "VASP then relaxed the perfect cell and two of the defect's structures in DD-RSH-CAM, on the same lattice. The perfect cell's atoms moved by up to 0.04 Å, which gained 0.48 eV, and the defect's structures were given the same moves beforehand. The valence-band top is the perfect cell's highest level, moved by r²SCAN's step from its k-point to the true top. The gap of 4.81 eV is DD-RSH-CAM's by our DFT code on r²SCAN's structure, plus the 0.08 eV by which relaxing widened it at the cell's k-point. These values leave out spin–orbit coupling, which hardly changes the ground state's gap. DD-RSH-CAM's share of exact exchange falls from 100% at short range to 24% at long range, which is the inverse of the crystal's electronic permittivity, and is half way between at 0.3 Å.", "With r²SCAN, VASP also relaxed the states that are stable or nearly so in a larger supercell, of 280 atoms whose images lie 16.2 Å apart, and corrected them likewise. That changed their energies by −0.05 eV at +2. DD-RSH-CAM wasn't run in that cell, and its energies at those charges are given the same changes.", "As the Fermi level rises through the gap, the defect's charge goes from +2 to +1, then 0. (+2/+1) is shallow: no deeper state of its electron was found, and a hydrogen-like model with a calculated band mass of 0.25 free-electron masses binds it by roughly 0.11 eV. (+1/0) is shallow: no deeper state of its electron was found, and a hydrogen-like model with a calculated band mass of 0.25 free-electron masses binds it by roughly 0.028 eV. No negative state was found to be stable in the gap.", "Counting from the valence-band top, the study from r²SCAN's energies, in HSE06's gap of 3.3 eV, has (+2/+1) shallow, about 0.11 eV from the conduction-band bottom by a hydrogen-like model; (+1/0) shallow, about 0.028 eV from the conduction-band bottom by a hydrogen-like model.", "At a charge of +2, it has 6 O at 2.02 to 2.10 Å, where Zn had 6 O at 2.05 to 2.21 Å.", "In DD-RSH-CAM some of the charge is in a band at a charge of +1, so that state is left out.", "The defect's own relaxation in DD-RSH-CAM gained 0.04 eV at +2.", "No run was made at a negative charge, since the search stops where PBEsol shows no level of the defect's own for more electrons, so such a state isn't ruled out.", "The levels on the other site are only for information, and are from r²SCAN's energies in the first supercell, counted from HSE06's valence-band top. On Zn2 it costs 0.73 eV more in mid-gap, and has (+2/+1) at 2.50 eV; (+1/0) not settled. So a lower state on another site may have been missed.", "These further numbers aren't settled. A state at a charge of +1 isn't counted, since some of the charge is in a band. If it is counted, then by DD-RSH-CAM's own states, at +2 and +1, (+2/+1) lies 0.25 eV below the conduction-band bottom. The energy of so spread an electron depends on the cell. At its one k-point, the perfect crystal's lowest empty level lies 0.67 eV above the conduction-band bottom, and the electron gains up to 0.40 eV by exchange with itself.", "A shallow level's depth isn't the hybrid's own, since the model takes its mass and permittivity from the study in r²SCAN. In our tests on nine oxides of Zn, Cd or main-group metals, DD-RSH-CAM's gap was always wider than the measured one, by 0.7 eV on average. So this gap may be too wide, and levels may lie nearer one edge or both than is given."]}, "run_times": {"this_property": ["Our DFT code, r²SCAN DFPT permittivity and Born charges with their ground state (28 atoms, 54 k-points, further k-points of its own for the field's response): 70 s on 16 vCPUs (AMD EPYC).", "Our DFT code, RPA@r²SCAN dielectric matrix at one q-point with its ground state (28 atoms, 2 k-points, 1,352 empty bands, 150 eV screening cutoff): 41 s on 16 vCPUs (AMD EPYC).", "Our DFT code, DD-RSH-CAM single point (28 atoms, 32 k-points): 1.7 min on 16 vCPUs (AMD EPYC).", "Our DFT code, DD-RSH-CAM's screened stand-in single point with band energies (28 atoms, 32 k-points, bands at 2 k-points): 2.4 min on 16 vCPUs (AMD EPYC).", "Our DFT code, HSE06 single point with band energies (28 atoms, 32 k-points, bands at 2 k-points): 2.3 min on 16 vCPUs (AMD EPYC).", "Our DFT code, r²SCAN single point with band energies (28 atoms, 64 k-points, bands at 4 k-points): 20 s on 4 vCPUs (AMD EPYC).", "Our DFT code, r²SCAN DFPT Γ-point phonons, permittivity and Born charges with their ground state (28 atoms, 54 k-points, further k-points of its own for the field's response): 2.7 min on 16 vCPUs (AMD EPYC).", "pydefect, finite-size charge corrections, 19 runs: 2 to 4 s each on 4 vCPUs, summing to 52 s.", "Its runs, timed or not, include those on the perfect crystal, and the semilocal search for the defect's structures."]}}